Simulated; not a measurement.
{"formula": "CsGaS3", "space_group": "P2_1/c", "property": "lattice thermal conductivity", "of": {"temperature_K": 300}, "method": {"name": "the phonons' Boltzmann equation with three-phonon, four-phonon and isotope scattering, and wave-like tunnelling between branches, on forces from r²SCAN+rVV10", "program": "The DFT code, phono3py 4.13 and FourPhonon 1.3, with our own scripts for the force constants", "known_error": "In our test of r²SCAN near 300 K on 44 crystals that are bonded in three dimensions, it lay typically 13% above single crystals' measured values and 50% above polycrystals', and one in ten was off by a factor of 2."}, "notes": ["The crystal is taken as perfectly ordered, and any mixing of its elements on one kind of site, as in a solid solution, would usually lower the conductivity, and greatly if their masses differ widely.", "The conductivity is a mean over directions, for the perfect lattice as it is at 0 K, whether or not that survives to this temperature.", "The force constants were fitted to the forces in 70 randomly displaced supercells, with Born charges found by perturbation theory with r²SCAN.", "The strongest bonds set the cubic forces' share, which says little of a loosely held atom.", "The carriers' medians are weighted by the heat that each mode carries, and that of the free path needn't be the product of the other two. These medians follow whichever modes still carry the heat, so more scattering can raise them.", "Branches are counted from the lowest at each wavevector.", "The phonons' mesh has 315 wavevectors, and a listed mode's share of the heat is that of all its equivalent wavevectors together. The modes nearest Γ also stand for the longer waves that the mesh misses, so their shares, and those of the lowest frequencies, depend on the mesh. The four-phonon rates are sampled at random, so the lifetime and share of a mode that is scattered mostly that way can be far off.", "Tunnelling between branches is in the conductivity, and is left out of the shares of the heat and of the medians.", "An element's sites are numbered in the order in which the structure lists them.", "Wavevectors q are in the reciprocal axes of the conventional cell.", "The remaining notes are on the crystal's structure and ground state.", "The gap in r²SCAN+rVV10 is typically 20 to 30% too narrow, by our tests."], "values": {"conductivity_W_per_m_K": 0.57, "conductivity_by_axis_W_per_m_K": {"a": 0.46, "b": 0.47, "c": 0.82}, "principal_conductivities_W_per_m_K": [0.42, 0.47, 0.82], "isotopically_pure_conductivity_W_per_m_K": 0.58, "conductivity_in_100_nm_grains_W_per_m_K": 0.51, "conductivity_by_axis_within_one_100_nm_grain_W_per_m_K": {"a": 0.4, "b": 0.4, "c": 0.76}, "frequency_below_which_heat_is_carried_in_100_nm_grains_cm-1": {"50%": 34, "90%": 129}, "percent_of_heat_by_the_lowest_three_branches_in_100_nm_grains": 47, "lattice_thermal_diffusivity_mm2_per_s": 0.43, "isochoric_heat_capacity_MJ_per_m3_K": 1.33, "heat_carriers": {"median_free_path_nm": 5.3, "median_speed_km_per_s": 1.5, "median_lifetime_ps": 4.5, "percent_of_heat_capacity_that_carries_half_the_heat": 1.6}, "frequency_below_which_heat_is_carried_cm-1": {"50%": 29, "90%": 125}, "percent_of_heat_by_frequency_cm-1": {"0 to 20": 30, "20 to 40": 29, "40 to 60": 13, "60 to 80": 6, "80 to 100": 1, "100 to 120": 3, "120 to 140": 11, "140 to 160": 1, "160 to 180": 1, "over 180": 4}, "percent_of_heat_by_branch": {"1": 15, "2": 19, "3": 19, "4": 3, "5": 2, "6": 1, "7 to 60": 41}, "modes_that_carry_the_most_heat": [{"branch": 3, "at": "q = (0, 1/5, 0)", "equivalent_wavevectors": 2, "frequency_cm-1": 15, "speed_km_per_s": 2.8, "lifetime_ps": 30, "percent_of_heat": 3.8}, {"branch": 3, "at": "q = (1/7, 0, 0)", "equivalent_wavevectors": 2, "frequency_cm-1": 17, "speed_km_per_s": 2.5, "lifetime_ps": 23, "percent_of_heat": 3.0}, {"branch": 3, "at": "q = (1/7, 0, −1/9)", "equivalent_wavevectors": 2, "frequency_cm-1": 20, "speed_km_per_s": 2.6, "lifetime_ps": 15, "percent_of_heat": 2.1}, {"branch": 3, "at": "q = (1/7, 1/5, 0)", "equivalent_wavevectors": 4, "frequency_cm-1": 24, "speed_km_per_s": 2.5, "lifetime_ps": 9.5, "percent_of_heat": 2.0}, {"branch": 3, "at": "q = (0, 1/5, 1/9)", "equivalent_wavevectors": 4, "frequency_cm-1": 23, "speed_km_per_s": 2.6, "lifetime_ps": 8.5, "percent_of_heat": 1.8}, {"branch": 3, "at": "q = (0, 0, 1/9)", "equivalent_wavevectors": 2, "frequency_cm-1": 20, "speed_km_per_s": 3.0, "lifetime_ps": 11, "percent_of_heat": 1.8}, {"branch": 2, "at": "q = (0, 1/5, 1/9)", "equivalent_wavevectors": 4, "frequency_cm-1": 16, "speed_km_per_s": 1.8, "lifetime_ps": 18, "percent_of_heat": 1.8}, {"branch": 2, "at": "q = (1/7, 1/5, 0)", "equivalent_wavevectors": 4, "frequency_cm-1": 13, "speed_km_per_s": 1.4, "lifetime_ps": 24, "percent_of_heat": 1.6}], "heat_capacity_weighted_anharmonic_linewidth_percent_of_frequency": 3.9, "cubic_forces_at_classical_thermal_displacements_percent_of_harmonic": 20, "four_phonon_percent_of_heat_carrying_phonons_scattering": 17, "tunnelling_percent_of_conductivity": 22}, "structure": {"cell": {"a": 7.489, "b": 12.443, "c": 6.373, "beta": 107.95}, "sites": [["Cs", "4e", 0.2444, 0.0829, 0.2112], ["Ga", "4e", 0.3136, 0.7278, 0.3623], ["S", "4e", 0.0554, 0.6733, 0.8678], ["S", "4e", 0.1977, 0.5818, 0.1453], ["S", "4e", 0.4882, 0.6724, 0.6992]], "relaxed_in": "r²SCAN+rVV10", "starting_structure": "a calculated one from the Materials Project"}, "ground_state": {"method": "r²SCAN+rVV10", "program": "dft", "energy_above_hull_meV_per_atom": 13, "magnetic_order": "none"}, "notes_on_the_results": {"notes": ["The direction of the lowest principal value lies 1° from the normal to b and c.", "The conductivity would be 18% higher without four-phonon scattering, and 1% lower in the relaxation-time approximation.", "Our own correction for the longest sound waves, which phono3py's mesh samples poorly, gives 10% of the conductivity.", "The grains' walls are taken to scatter every phonon. The conductivity in grains includes 0.12 W/(m K) of tunnelling, which was calculated again with the walls' scattering added to the modes' widths. The values by axis within one grain include tunnelling.", "Tunnelling isn't calculated again for the mean values without four-phonon scattering and with one isotope of each element, but is held at 0.12 W/(m K).", "By the fitted force constants, the lowest optical mode at Γ is 31 cm⁻¹, moving the atoms mostly along c, with 91% of its kinetic energy on Cs; and the lowest mode of the waves that double the cell, at q = (0, 1/2, 0), is 20 cm⁻¹, moving the atoms mostly along c, with 48% of its kinetic energy on Cs, 29% on S (11% on S3) and 22% on Ga. Under 40 cm⁻¹ the fit can be off by tens of cm⁻¹, and can hide a weak instability. A mode can be low because its atoms are heavy, so these shares needn't show which atom is held most loosely.", "A separate calculation of its harmonic spectrum, by frozen waves, found no imaginary mode at its own wavevectors."]}, "run_times": {"this_property": ["Drawing of randomly displaced supercells: 2 s on 4 vCPUs (Intel Xeon).", "r²SCAN+rVV10 single point, 74 runs: from 10 s (60 atoms, 12 k-points) to 39 s (100 atoms, 2×2×2 k-mesh) on 16 vCPUs (AMD EPYC), summing to 22 min.", "r²SCAN DFPT permittivity and Born charges with their ground state (20 atoms, 40 k-points, further k-points of its own for the field's response): 30 s on 16 vCPUs (AMD EPYC).", "phono3py and FourPhonon, phonon Boltzmann transport with three-phonon scattering and randomly sampled four-phonon processes, after a fit of force constants to given forces (20 atoms, 315 three-phonon q-points): 4.3 min on 16 vCPUs (AMD EPYC).", "Together these used 7.3 vCPU-hours."]}}